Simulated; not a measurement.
{"title": "On amorphous ZrF₄, one Zr atom takes 4 Cl in exchange for the surface's halide", "sort": "ligand exchange", "process": "A model of a step in thermal atomic layer etching. Materials and reagents are varied systematically, so this pair needn't be a known or workable etch.", "surface": "amorphous ZrF₄. The reacting atom is one of the top Zr atoms, chosen for its low coordination. It starts with 6 F as neighbours, of which 1 F is terminal.", "notation": "Each energy is that of its equation's right side less the left, so it's negative where energy is released. What isn't in square brackets is a gas.", "series": [{"series": "On fluorides and fluorinated surfaces, a metal atom takes 4 Cl in exchange for the surface's halide", "what_changes": "the surface", "here": "amorphous ZrF₄"}, {"series": "On surfaces of ZrF₄, a metal atom takes 4 Cl in exchange for the surface's halide", "what_changes": "the face or the site", "here": "amorphous ZrF₄"}, {"series": "On amorphous ZrF₄, one Zr atom takes 4 of an anionic ligand in exchange for the surface's halide", "what_changes": "the ligand", "here": "Cl"}, {"series": "On amorphous ZrF₄, one Zr atom takes one Cl after another", "what_changes": "their number", "here": 4}, {"series": "On fluorides and fluorinated surfaces, a metal atom takes as many Cl as its valence", "what_changes": "the surface", "here": "amorphous ZrF₄"}], "method": {"slab": "The slab is the lowest of 16 melts that were quenched within about 25 ps by the learned potential PET-MAD with D3(BJ). Both its sides were relaxed in r²SCAN+rVV10 before its lowest atoms were held. For this record DFT relaxed all but the 29 held atoms of the slab's 105 (Zr₂₁F₈₄), in a periodic cell of 11.80 by 11.80 Å at 90° (1.39 nm²) that is 32.5 Å high.", "dft": "Plane-wave PAW DFT in our DFT code, with a cutoff of 570 eV (around which the plane waves fade out), the Γ point alone, Gaussian smearing of 0.02 eV and a dipole correction. Each gas is one molecule in a box, at the same cutoff. Structures were converged on r²SCAN+rVV10's own forces, to 0.03 eV/Å unless a doubt says otherwise, by our optimiser, in which a learned potential only chooses the next point. Each energy is then a single point with a search for lower electronic states, magnetic ones included. The values in HSE06-D3(BJ), rev-vdW-DF2, RPBE and ωB97M-V are such single points on r²SCAN+rVV10's structures, and not those methods' own minima or saddles. RPBE has no dispersion term, so can put a state that dispersion binds, as it does a large adsorbed molecule, far too high.", "search": "Each changed surface was searched with the potential PET-MAD-S 1.6, learned from r²SCAN without spin, with D3(BJ) added, in 432 to 480 relaxations from random starts, short hot dynamics, ligands placed anew and hops of anions. Only forms in which every ligand is whole and bonded to the reacting atom, and no other metal atom has moved by over 1.6 Å, were counted. Those counts include a deeper search, from new starts and with more moves of anions, for the surface with 3 Cl on its Zr atom and 3 F fewer, the surface with 4 Cl on its Zr atom and 4 F fewer and the surface without its Zr atom and 4 F. More starts were then made from these states' forms and their relatives' (with other ligands, or more or fewer, on this slab or a like one), and most were first relaxed and ranked with a second learned potential. Such a start led DFT to the given form of [the surface with 3 Cl on its Zr atom and 3 F fewer] and [the surface with 4 Cl on its Zr atom and 4 F fewer]. This record's counts and times leave out that ranking, and the starts that weren't kept. Molecules' shapes and spins were searched with the learned potential OrbMol-v2. DFT relaxed the lowest one or few of each, and its own lowest is given. A lower form may exist."}, "known_errors": ["This sort missed our check against the temperatures at which chlorosilanes and TiCl₄ begin to etch fluoride powders, which tests only an order. Over 17 cases, the energy of an atom's whole removal from one flat face in r²SCAN+rVV10 put 28 of 38 like pairs (74%) in the measured order, where the mark was 75% and chance gives 50%. Those cases rest on seven slabs, and no other ligand or sort of surface was tested.", "Those repeats were made without any deeper search. On halides, slabs with 1.5 to 2.1 times the atoms changed 12 cases' energies by 0.076 eV on average (2.1% of their mean size), and by at most 0.22. VASP, on the same structures and where it found the same total moments, changed 26 cases' energies by 0.035 eV on average (1.3% of their mean size), and by at most 0.18. A finer k-mesh changed 24 cases' energies by 0.007 eV on average (0.2% of their mean size), and by at most 0.08.", "With two or more ligands on the atom, one search alone can miss a far lower form. ", "Molecules and crystals passed our check of the changes between like cases, against measured or tabulated enthalpies, which include the vibrations that these energies lack. r²SCAN+rVV10's mean errors, with their shares of the enthalpies' mean size, were 0.17 eV (5%) for 19 sublimations of halides, 0.10 eV (9%) for 13 gaseous dimers and adducts, 0.31 eV (33%) for 9 gas reactions that each exchange two to four F for Cl (half of it from InF₃ alone) and 0.33 eV (35%) for 4 reactions that form gaseous acetylacetonates. In the first two groups its values mostly lie above the enthalpies. On r²SCAN+rVV10's structures the four shares were 4, 8, 50 and 52% in HSE06-D3(BJ); 11, 10, 39 and 46% in rev-vdW-DF2; 43, 42, 41 and 53% in RPBE; 4, 5, 35 and 24% in ωB97M-V.", "Energies are electronic ones, extrapolated to no smearing, with no zero-point, thermal or entropy terms and no spin–orbit coupling. They hold for this slab and coverage, and the slab's size wasn't varied for this case.", "These are differences between minima. No barrier was calculated, nor any decomposition of the ligands, and each gas is the one written molecule, though some would condense or form larger ones."], "doubts": ["An amorphous surface has many unlike sites, and this is one site of one small model."], "values": [{"quantity": "energy to take up the last ligand from its acid", "definition": "[the surface with 3 Cl on its Zr atom and 3 F fewer] + HCl → [the surface with 4 Cl on its Zr atom and 4 F fewer] + HF", "eV": {"r²SCAN+rVV10": 0.73, "HSE06-D3(BJ)": 0.38, "rev-vdW-DF2": 0.39, "ωB97M-V": 0.8}}, {"quantity": "energy for the atom to leave with its ligands", "definition": "[the surface with 4 Cl on its Zr atom and 4 F fewer] → [the surface without its Zr atom and 4 F] + ZrCl₄", "eV": {"r²SCAN+rVV10": 1.61, "HSE06-D3(BJ)": 1.64, "rev-vdW-DF2": 1.27, "RPBE": 0.08, "ωB97M-V": 1.6}, "agreement": "The 4 methods with dispersion agree on the sign, and span 0.37 eV, or 23% of r²SCAN+rVV10's value. RPBE, without dispersion, has the same sign as r²SCAN+rVV10."}, {"quantity": "energy for the atom to leave as its plain halide", "definition": "[the starting surface] → [the surface without its Zr atom and 4 F] + ZrF₄", "eV": {"r²SCAN+rVV10": 2.97, "HSE06-D3(BJ)": 2.73, "rev-vdW-DF2": 2.39, "ωB97M-V": 2.97}}, {"quantity": "energy of the whole removal from this site", "definition": "[the starting surface] + 4 HCl → [the surface without its Zr atom and 4 F] + ZrCl₄ + 4 HF", "eV": {"r²SCAN+rVV10": 3.76, "HSE06-D3(BJ)": 3.29, "rev-vdW-DF2": 3.28, "ωB97M-V": 3.85}}, {"quantity": "energy to take up the last ligand from another reagent", "definition": "[the surface with 3 Cl on its Zr atom and 3 F fewer] + SiCl₄ → [the surface with 4 Cl on its Zr atom and 4 F fewer] + SiFCl₃", "eV": {"r²SCAN+rVV10": 0.19, "HSE06-D3(BJ)": -0.05, "rev-vdW-DF2": -0.09, "ωB97M-V": 0.28}}, {"quantity": "energy of the whole removal from this site by that reagent", "definition": "[the starting surface] + 4 SiCl₄ → [the surface without its Zr atom and 4 F] + ZrCl₄ + 4 SiFCl₃", "eV": {"r²SCAN+rVV10": 1.59, "HSE06-D3(BJ)": 1.55, "rev-vdW-DF2": 1.36, "ωB97M-V": 1.76}}], "notes": ["In the search for the surface with 3 Cl on its Zr atom and 3 F fewer, the learned potential met a form 0.27 eV below the given one, in which a ligand was no longer bonded to the reacting atom, and which DFT didn't calculate. That form was passed over, so the state may be metastable.", "In the search for the surface with 4 Cl on its Zr atom and 4 F fewer, the learned potential met a form 0.31 eV below the given one, in which a ligand was no longer bonded to the reacting atom, and which DFT didn't calculate. That form was passed over, so the state may be metastable.", "With 4 Cl, the Zr atom has moved 3.0 Å from its site, and is already partly removed."], "states": {"about": "All of these are r²SCAN+rVV10's, unless a key names another method. An atom's number is its place in the cell, and a bonded neighbour is any atom within about 1.3 times the sum of the covalent radii. A slab's gap and edges are those of the whole thin slab at its k-points, surface states and underside included, so they aren't the material's own. Where a molecule has no bound empty level, its LUMO is a state of its box. The dipole is the whole cell's, and is positive where its positive end is on top. Numbers differ from state to state. Positions are those of the reacting atom, its ligands and their bonded neighbours, or of the atoms around a vacancy, with the vacuum along +z.", "each": [{"state": "the starting surface", "formula": "Zr₂₁F₈₄", "bonded_neighbours_Å": {"Zr91": "F26 1.87, F61 2.02, F31 2.03, F56 2.04, F35 2.05, F71 2.12"}, "bonds_that_tie_it_to_the_surface_Å": {"Zr91": [2.02, 2.03, 2.04, 2.05, 2.12]}, "bader_charges_e": {"Zr91": 2.89}, "gap_eV": {"r²SCAN+rVV10": 5.57, "HSE06-D3(BJ)": 7.06}, "band_edges_from_the_vacuum_eV": {"r²SCAN+rVV10": {"highest_filled": -10.66, "lowest_empty": -5.09}, "HSE06-D3(BJ)": {"highest_filled": -11.84, "lowest_empty": -4.78}}, "dipole_e_Å": -0.31, "positions_Å": "F26 0.28 5.49 17.56; F31 -1.58 5.10 15.17; F35 2.39 5.20 15.39; F56 0.40 7.38 15.39; F61 0.55 3.36 15.47; F71 0.56 5.50 13.59; Zr91 0.37 5.36 15.69"}, {"state": "the surface with 3 Cl on its Zr atom and 3 F fewer", "formula": "Zr₂₁Cl₃F₈₁", "other_starts_relaxed_by_dft_lie_higher_by_eV": [0.19, 0.27, 0.3, 0.35], "bonded_neighbours_Å": {"Zr88": "F29 2.01, F33 2.07, F68 2.16, F58 2.17, Cl105 2.35, Cl104 2.59, Cl103 2.66"}, "bonds_that_tie_it_to_the_surface_Å": {"Zr88": [2.01, 2.07, 2.16, 2.17]}, "ligands'_bonds_to_metal_atoms_Å": ["Cl: Cl103–Zr88 2.66, Cl103–Zr102 2.54", "Cl: Cl104–Zr83 2.62, Cl104–Zr88 2.59", "Cl: Cl105–Zr88 2.35"], "rise_from_its_starting_place_Å": -0.04, "bader_charges_e": {"Zr88": 2.69, "Cl103": -0.6, "Cl104": -0.63, "Cl105": -0.56, "sum over the ligands": -1.79}, "gap_eV": {"r²SCAN+rVV10": 3.54, "HSE06-D3(BJ)": 4.53}, "dipole_e_Å": -0.15}, {"state": "the surface with 4 Cl on its Zr atom and 4 F fewer", "formula": "Zr₂₁Cl₄F₈₀", "other_starts_relaxed_by_dft_lie_higher_by_eV": [0.14, 0.14, 0.18, 0.24], "bonded_neighbours_Å": {"Zr87": "F34 2.13, F41 2.21, Cl105 2.32, Cl102 2.32, Cl104 2.47, Cl103 2.59"}, "bonds_that_tie_it_to_the_surface_Å": {"Zr87": [2.13, 2.21]}, "ligands'_bonds_to_metal_atoms_Å": ["Cl: Cl102–Zr87 2.32", "Cl: Cl103–Zr87 2.59, Cl103–Zr91 2.54", "Cl: Cl104–Zr82 2.67, Cl104–Zr87 2.47", "Cl: Cl105–Zr87 2.32"], "rise_from_its_starting_place_Å": 1.0, "bader_charges_e": {"Zr87": 2.52, "Cl102": -0.56, "Cl103": -0.61, "Cl104": -0.62, "Cl105": -0.55, "sum over the ligands": -2.35}, "gap_eV": {"r²SCAN+rVV10": 4.07, "HSE06-D3(BJ)": 5.04}, "band_edges_from_the_vacuum_eV": {"r²SCAN+rVV10": {"highest_filled": -8.9, "lowest_empty": -4.82}, "HSE06-D3(BJ)": {"highest_filled": -9.52, "lowest_empty": -4.49}}, "dipole_e_Å": -0.17, "positions_Å": "F34 3.03 5.39 14.87; F41 4.07 7.72 15.23; Zr82 0.35 9.50 14.39; Zr87 2.97 6.48 16.69; Zr91 4.74 4.31 14.37; Cl102 3.57 8.07 18.28; Cl103 5.18 5.14 16.72; Cl104 0.80 7.31 15.85; Cl105 1.93 4.82 17.94"}, {"state": "HCl", "formula": "HCl", "bonded_neighbours_Å": {"H1": "Cl2 1.28"}, "bader_charges_e": {"H1": 0.29, "Cl2": -0.29}}, {"state": "HF", "formula": "HF", "bonded_neighbours_Å": {"H1": "F2 0.92"}, "bader_charges_e": {"H1": 0.72, "F2": -0.72}}, {"state": "the surface without its Zr atom and 4 F", "formula": "Zr₂₀F₈₀", "other_starts_relaxed_by_dft_lie_higher_by_eV": [0.04, 0.15, 0.18, 0.2], "bonded_neighbours_Å": {"F26": "Zr81 1.88", "F67": "Zr86 2.07, Zr82 2.27", "Zr81": "F26 1.88, F5 2.03, F22 2.06, F23 2.13, F55 2.13, F24 2.14, F15 2.39", "Zr82": "8 F at 1.87 to 2.27", "Zr86": "8 F at 2.04 to 2.71", "F34": "Zr90 1.88", "Zr100": "F20 1.88, F30 1.91, F47 2.07, F39 2.08, F45 2.10, F68 2.21", "Zr91": "F40 1.86, F33 2.06, F15 2.08, F19 2.12, F18 2.14, F1 2.26, F58 2.27"}, "gap_eV": {"r²SCAN+rVV10": 5.75, "HSE06-D3(BJ)": 7.24}, "dipole_e_Å": -0.05, "positions_Å": "F26 10.08 4.78 15.34; F34 16.35 15.96 15.55; F67 12.20 6.80 13.77; Zr81 9.21 3.91 13.92; Zr82 11.97 9.03 14.14; Zr86 11.76 6.28 11.81; Zr91 7.92 8.02 14.15; Zr100 13.15 12.91 14.83"}, {"state": "ZrCl₄", "formula": "ZrCl₄", "bonded_neighbours_Å": {"Zr1": "Cl5 2.32, Cl2 2.32, Cl4 2.32, Cl3 2.32"}, "bader_charges_e": {"Zr1": 2.35, "Cl2": -0.59, "Cl3": -0.59, "Cl4": -0.59, "Cl5": -0.59}, "homo_lumo_gap_eV": {"r²SCAN+rVV10": 5.3, "HSE06-D3(BJ)": 6.2}, "positions_Å": "Zr1 7.98 7.99 7.93; Cl2 9.73 6.72 7.08; Cl3 6.27 6.58 8.64; Cl4 8.74 9.26 9.72; Cl5 7.17 9.41 6.27"}, {"state": "ZrF₄", "formula": "ZrF₄", "bonded_neighbours_Å": {"Zr1": "F5 1.90, F3 1.90, F2 1.90, F4 1.90"}, "bader_charges_e": {"Zr1": 2.75, "F5": -0.69}}, {"state": "SiCl₄", "formula": "SiCl₄", "bonded_neighbours_Å": {"Si1": "Cl3 2.02, Cl2 2.02, Cl5 2.02, Cl4 2.02"}, "bader_charges_e": {"Si1": 3.03, "Cl5": -0.76}}, {"state": "SiFCl₃", "formula": "SiCl₃F", "bonded_neighbours_Å": {"Si1": "F2 1.57, Cl3 2.01, Cl4 2.01, Cl5 2.01"}, "bader_charges_e": {"Si1": 3.14, "F2": -0.86, "Cl5": -0.76}}]}, "run_times": ["r²SCAN+rVV10 relaxation in our DFT code, with the learned potential PET-MAD choosing the steps, 21 runs (100 to 105 atoms): 64 to 453 s each on 16 vCPUs (AMD EPYC, AMD EPYC 9755, Intel Xeon).", "r²SCAN+rVV10 single point in our DFT code, with a search for lower electronic states, 21 runs (100 to 105 atoms): 83 to 688 s each on 16 vCPUs (AMD EPYC, AMD EPYC 9755, Intel Xeon).", "search for low forms with the learned potential PET-MAD and D3(BJ), 12 runs (100 to 105 atoms): 973 to 4,433 s each on 16 vCPUs (AMD EPYC, Intel Xeon).", "rev-vdW-DF2 single point in our DFT code, with a search for lower electronic states, 5 runs (100 to 105 atoms): 84 to 153 s each on 16 vCPUs (AMD EPYC, AMD EPYC 9755, Intel Xeon).", "RPBE single point in our DFT code, with a search for lower electronic states, 5 runs (100 to 105 atoms): 38 to 98 s each on 16 vCPUs (AMD EPYC, AMD EPYC 9755, Intel Xeon).", "HSE06-D3(BJ) single point in our DFT code, with a search for lower electronic states, 5 runs (100 to 105 atoms): 17 to 25 s each on one H100.", "ωB97M-V single point in our DFT code, with a search for lower electronic states, 5 runs (100 to 105 atoms): 43 to 83 s each on one H100.", "search for a molecule's low forms with the learned potential OrbMol-v2, 6 runs (2 to 5 atoms): 9 to 18 s each on 8 vCPUs (AMD EPYC, Intel Xeon).", "r²SCAN+rVV10 relaxation of a molecule in our DFT code, with the learned potential OrbMol-v2 choosing the steps, 6 runs (2 to 5 atoms): 12 to 17 s each on 16 vCPUs (AMD EPYC).", "r²SCAN+rVV10 single point of a molecule in our DFT code, with a search for lower electronic states, 6 runs (2 to 5 atoms): 31 to 44 s each on 8 vCPUs (AMD EPYC).", "rev-vdW-DF2 single point of a molecule in our DFT code, with a search for lower electronic states, 6 runs (2 to 5 atoms): 18 to 26 s each on 8 vCPUs (AMD EPYC).", "RPBE single point of a molecule in our DFT code, with a search for lower electronic states, 6 runs (2 to 5 atoms): 9 to 12 s each on 8 vCPUs (AMD EPYC).", "HSE06-D3(BJ) single point of a molecule in our DFT code, with a search for lower electronic states, 4 runs (2 to 5 atoms): 17 to 28 s each on 8 vCPUs (AMD EPYC).", "ωB97M-V single point of a molecule in our DFT code, with a search for lower electronic states, 4 runs (2 to 5 atoms): 60 to 99 s each on 8 vCPUs (AMD EPYC).", "HSE06-D3(BJ) single point of a molecule in our DFT code, with a search for lower electronic states, 2 runs (5 atoms): 12 s each on one H200.", "ωB97M-V single point of a molecule in our DFT code, with a search for lower electronic states (5 atoms): 21 s on one H100.", "ωB97M-V single point of a molecule in our DFT code, with a search for lower electronic states (5 atoms): 14 s on one H200."]}